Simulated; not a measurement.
{"material": "amorphous Sc₂O₃", "defect": "holes trapped by the film itself, singly and as a closed-shell pair", "method": "These results are calculated by density functional theory, in the hybrid HSE06 unless a key names another functional. The film is modelled by 6 periodic cells, with no surface, which were chosen from 11 for a low energy and a wide gap. First the learned potential PET-MAD-S 1.6 quenched them from the melt at about 300 K/ps, with springs to keep hot anions from pairing. r²SCAN then aged each by keeping whichever of over 100 local disturbances lowered it, and r²SCAN+rVV10 relaxed it to zero stress. Plain r²SCAN then relaxed its atoms once more. Each site is one cell, with the deepest trap that was found in it at each charge. A pair can lie elsewhere than a single carrier, or switch several bonds, so U needn't be one trap's. Our plane-wave PAW DFT code relaxed each charge at fixed volume and spin, first in r²SCAN (500 eV) from distorted starts and from the neighbouring charges' structures, and then in HSE06 (450 eV) from the best of those, at Γ. Spin–orbit coupling and zero-point motion are left out. Charged cells have Kumagai and Oba's correction, and vertical levels that of Gake et al., both in our own code, with the film's dielectric constants from perturbation theory in r²SCAN, at Γ in one to three of its cells.", "known_error": "In our tests, mostly on vacancies, H and main-group guests in oxides and nitrides, a site's thermodynamic level in HSE06 moved by 0.05 eV in VASP at the same structures (root mean square), by 0.2 in a cell four times as large, and by 0.2 with 60% more starts, which moved a mean of six sites by 0.1. Most hardly moved, and a few by 1 eV or more. Those starts moved HSE06's vertical levels by 0.4 eV, and formation energies in both HSE06 and r²SCAN by 0.2, apart from two sites in Si₃N₄. Where we compared them, HSE06's gaps of such cells lay from about 1.5 eV under measured ones (SiO₂ and AlN) to about 1 over (Nb₂O₅), so whether a level near an edge is in a real film's gap isn't settled.", "check_against_measurements": "In HSE06, eleven vertical levels in amorphous oxides were 0.9 eV from measured absorption, photoemission and detrapping energies (root mean square), which misses our bar of 0.6, though an absorption also has the attraction that these leave out. The error in a change was 1.2 eV, against 2.1 for predicting none. HSE06's thermodynamic levels in two silicate glasses failed against redox potentials in melts: under 80% of pairs were in order, and changes were worse than predicting none. A melt compensates each charge and these cells don't, and the errors follow the defect's charge, by about 1 eV for each unit.", "definitions": "A level is the Fermi level at which two relaxed charges are equal in energy, whatever barrier lies between them. A vertical level keeps the atoms of its first charge, and has no attraction between electron and hole. Each method's edges are its own highest filled and lowest empty levels of the same cell with nothing added. They can be tail states, and they and the film's own traps can lie on the miscoordinated atoms that a fast quench leaves. U is the level at which a charge gains an electron less that at which it loses one. A carrier counts as spread if under about half of it lies in a sphere of 15 atoms' volume. So small a cell can't hold a shallow, hydrogen-like state. A state with no unpaired electron is spin-restricted. Each method has its own state of each charge, which is the lowest that it found, except that one with a spread carrier has to be 0.7 eV lower to count. Charges that weren't tried can be lower, as the film itself can trap further carriers. A bond is any contact within 0.45 Å of the covalent radii's sum that no third atom bridges at over 80°. An atom's spin or share is that in its Voronoi cell.", "charges_tried": ["+2", "+1", "0"], "site": "3 of 6", "the_host_cells_atoms_by_number_of_bonds_in_r2scan": {"O": {"3": 7, "4": 50, "5": 6}, "Sc": {"5": 7, "6": 29, "7": 6}}, "structure_before_relaxing_made_from_the_r2scan_host": {"lattice_angstrom": [[10.972, 0.239, -0.041], [0.236, 10.695, 0.01], [-0.048, 0.009, 10.808]], "positions_angstrom": {"O1": [4.18, 3.76, 8.28], "O2": [5.96, 6.38, 5.42], "O3": [0.23, 6.99, 4.33], "O4": [0.62, 2.57, 6.99], "O5": [9.85, 4.39, 8.11], "O6": [0.27, 7.98, 7.55], "O7": [0.22, 4.17, 4.36], "O8": [7.71, 6.17, 3.17], "O9": [1.71, 3.65, 9.35], "O10": [9.76, 1.34, 1.84], "O11": [8.09, -0.69, 7.94], "O12": [7.61, 0.47, 4.57], "O13": [7.88, 9.4, 2.67], "O14": [1.5, 1.31, 2.19], "O15": [1.94, 10.64, 6.9], "O16": [4.22, 0.92, 4.02], "O17": [9.3, 4.05, 2.15], "O18": [-0.25, 9.26, 2.39], "O19": [7.07, 4.14, 0.46], "O20": [6.58, 1.28, 6.84], "O21": [6.93, 5.18, 7.94], "O22": [2.82, 6.62, 3.83], "O23": [0.93, 1.33, 10.35], "O24": [1.37, 5.54, 7.01], "O25": [4.03, 7.01, 0.28], "O26": [11.72, 9.63, -0.66], "O27": [4.0, 6.42, 8.24], "O28": [6.54, 8.11, 7.61], "O29": [1.69, 6.77, 1.56], "O30": [8.19, 8.28, 5.46], "O31": [10.54, 9.99, 5.22], "O32": [5.22, 7.27, 2.76], "O33": [5.82, 3.65, 5.78], "O34": [2.28, 9.43, 1.46], "O35": [6.67, 1.41, 1.3], "O36": [9.64, 6.09, 6.08], "O37": [5.17, 10.01, 1.73], "O38": [3.79, 4.3, 0.58], "O39": [10.69, 11.37, 8.3], "O40": [10.3, 1.82, 4.45], "O41": [3.21, 4.38, 5.56], "O42": [4.7, 4.45, 3.07], "O43": [3.5, 8.24, 6.4], "O44": [3.96, 1.74, 12.04], "O45": [5.71, 9.26, 9.97], "O46": [1.3, 6.37, 9.72], "O47": [8.92, 2.56, 9.82], "O48": [8.96, 7.36, 8.43], "O49": [3.56, 0.89, 9.41], "O50": [3.49, 1.9, 6.35], "O51": [9.5, 5.49, 10.38], "O52": [1.06, 3.85, 1.47], "O53": [8.34, 4.19, 4.85], "O54": [7.43, 7.45, 0.47], "O55": [6.28, 1.52, 9.4], "O56": [2.64, -1.31, 4.02], "O57": [9.92, 6.72, 1.88], "O58": [9.0, 9.52, 10.46], "O59": [2.86, 8.79, 9.02], "O60": [5.72, 9.3, 4.69], "O61": [5.0, 10.31, 7.2], "O62": [8.97, 2.26, 6.78], "O63": [6.28, 2.6, 3.51], "Sc64": [11.25, 5.75, 11.49], "Sc65": [3.24, 5.11, 9.64], "Sc66": [3.38, 10.79, 2.51], "Sc67": [5.12, 5.11, 7.04], "Sc68": [10.87, 2.71, 8.92], "Sc69": [2.15, 8.03, 10.79], "Sc70": [1.43, 8.18, 3.07], "Sc71": [5.54, 8.17, 0.94], "Sc72": [7.47, 2.34, 5.36], "Sc73": [6.38, 11.13, 3.12], "Sc74": [3.35, -0.17, 5.74], "Sc75": [2.03, 10.66, 8.92], "Sc76": [9.13, 8.59, 1.39], "Sc77": [4.24, 7.82, 4.6], "Sc78": [8.17, 4.42, 9.31], "Sc79": [-0.04, 2.64, 2.84], "Sc80": [10.2, 9.48, 8.8], "Sc81": [10.64, 6.22, 8.31], "Sc82": [-0.76, 7.9, 5.8], "Sc83": [5.21, 0.51, -0.06], "Sc84": [6.48, 4.84, 4.14], "Sc85": [7.56, 8.52, 9.39], "Sc86": [4.33, 2.88, 4.68], "Sc87": [2.22, 7.37, 7.64], "Sc88": [1.61, 5.48, 4.97], "Sc89": [9.98, 3.91, 6.11], "Sc90": [9.64, 5.66, 3.78], "Sc91": [8.02, 1.26, 8.33], "Sc92": [7.74, 6.69, 6.81], "Sc93": [9.41, 0.14, 3.63], "Sc94": [11.11, 11.64, 6.27], "Sc95": [8.35, 2.48, 0.98], "Sc96": [6.69, -0.76, 6.32], "Sc97": [8.23, 5.66, 1.2], "Sc98": [5.38, 3.2, 1.54], "Sc99": [2.4, 3.46, 7.21], "Sc100": [3.68, 5.93, 2.04], "Sc101": [4.72, 8.59, 8.21], "Sc102": [2.25, 2.61, 11.27], "Sc103": [7.01, 8.0, 3.85], "Sc104": [4.85, 1.64, 7.94], "Sc105": [0.61, 10.67, 1.03]}}, "gap_in_hse06_ev": 5.31, "gap_in_r2scan_ev": 3.99, "levels": [{"charges": "+2/+1", "above_valence_edge_in_hse06_ev": 2.09, "below_conduction_edge_in_hse06_ev": 3.22, "above_valence_edge_in_r2scan_ev": 1.02}, {"charges": "+1/0", "above_valence_edge_in_hse06_ev": 0.96, "below_conduction_edge_in_hse06_ev": 4.35, "above_valence_edge_in_r2scan_ev": 0.3}, {"charges": "+2/0", "above_valence_edge_in_hse06_ev": 1.52, "below_conduction_edge_in_hse06_ev": 3.79, "above_valence_edge_in_r2scan_ev": 0.66}], "vertical_levels": [{"from_charge": "+1", "to_charge": "0", "above_valence_edge_in_hse06_ev": 2.79, "below_conduction_edge_in_hse06_ev": 2.52}], "u_by_charge_in_hse06_ev": {"+1": -1.13}, "states_in_hse06": [{"charge": "+2", "unpaired_electrons": 0, "carriers": "bound", "lowest_of_the_charges_tried_at_fermi_levels": "below 1.52 eV", "correction_included_in_hse06_ev": 0.3, "new_bonds_between_anions": ["O35–O55 at 1.45 Å"], "trapped_pairs": [{"what": "two holes, in a new bond", "mainly_on": [{"atom": "O35", "bonds": "O at 1.45, Sc at 2.05, Sc at 2.25, Sc at 2.30 Å"}, {"atom": "O55", "bonds": "O at 1.45, Sc at 2.18, Sc at 2.18, Sc at 2.28 Å"}]}], "other_minima": [{"uncorrected_energy_over_this_in_hse06_ev": 0.24, "unpaired_electrons": 0}], "unpaired_electrons_tried_in_either_method": [0], "starts": {"HSE06": 2, "r²SCAN": 11}, "largest_force_ev_per_angstrom": 0.031, "relaxed_positions_of_atoms_that_moved_over_0.15_angstrom": {"O20": [6.62, 1.34, 7.05], "O33": [5.79, 3.52, 5.52], "O35": [6.53, 1.57, 0.13], "O42": [4.85, 4.24, 3.01], "O63": [6.75, 2.11, 2.47], "Sc72": [7.51, 2.33, 5.51], "Sc73": [6.36, 10.95, 3.22], "Sc83": [4.92, 0.34, -0.14], "Sc86": [4.15, 2.91, 4.66], "Sc91": [8.18, 1.24, 8.38], "Sc95": [8.3, 2.55, 1.13], "Sc98": [5.36, 3.18, 1.29]}}, {"charge": "+1", "unpaired_electrons": 1, "carriers": "bound", "correction_included_in_hse06_ev": 0.09, "atoms_with_most_spin": [{"atom": "O63", "spin": 0.56, "bonds": "Sc at 2.19, Sc at 2.29, Sc at 2.42, Sc at 2.49, Sc at 2.70 Å"}, {"atom": "O35", "spin": 0.4, "bonds": "Sc at 2.04, Sc at 2.18, Sc at 2.23, Sc at 2.40 Å"}], "other_minima": [{"uncorrected_energy_over_this_in_hse06_ev": 0.12, "unpaired_electrons": 1}, {"uncorrected_energy_over_this_in_hse06_ev": 0.34, "unpaired_electrons": 1}], "unpaired_electrons_tried_in_either_method": [1], "starts": {"HSE06": 6, "r²SCAN": 8}, "largest_force_ev_per_angstrom": 0.02, "relaxed_positions_of_atoms_that_moved_over_0.15_angstrom": {"O33": [5.81, 3.58, 5.59], "O63": [6.46, 2.55, 3.22], "Sc73": [6.37, 10.99, 3.16]}}, {"charge": "0", "unpaired_electrons": 0, "lowest_of_the_charges_tried_at_fermi_levels": "above 1.52 eV", "unpaired_electrons_tried_in_either_method": [0], "starts": {"HSE06": 2, "r²SCAN": 4}, "largest_force_ev_per_angstrom": 0.004, "relaxed_positions_of_atoms_that_moved_over_0.15_angstrom": {"O41": [3.06, 4.24, 5.41]}}]}